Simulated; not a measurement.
{"formula": "Y4CTeSe2", "space_group": "P2/m", "property": "relaxed structure and formation energy", "method": {"name": "r²SCAN", "program": "dft", "known_error": "On compounds other than oxides and halides in our tests, it missed measured formation enthalpies by 0.06 eV per atom and volumes by 1.6% on average. Its competing phases and elements may have used any of our builds. Put on one zero, their energies agreed within 0.13 meV per atom in nine of ten, but about one magnetic run in fifty ended in another state."}, "notes": ["A learned potential took the relaxation's first steps, and DFT finished it. No distortion of lower symmetry was looked for, except any that an order of spins or orbitals brings, so the crystal may be unstable against one.", "The values with spin–orbit coupling rest on a further run, with no atom moved. All the others leave it out.", "The hull is built from a list of measured and predicted phases of these elements, in the same method. Most of those were relaxed by a learned potential and then loosely by DFT, which in a few left the potential's cell as it was.", "In our tests the cohesive energies of 22 transition metals missed by 0.4 eV per atom on average, and a compound carries its elements' errors in proportion.", "The states at the Fermi level are averaged over about 0.1 eV.", "A label such as Y1 counts that element's sites, in the structure's order.", "Our list of phases has no other structure of this formula, so none was compared."], "structure": {"cell": {"a": 6.978, "b": 3.975, "c": 7.241, "beta": 109.28}, "sites": [["Y", "2m", 0.2302, 0, 0.7971], ["Y", "2n", 0.2158, 0.5, 0.2061], ["C", "1a", 0, 0, 0], ["Te", "1f", 0, 0.5, 0.5], ["Se", "1e", 0.5, 0.5, 0], ["Se", "1g", 0.5, 0, 0.5]], "relaxed_in": "r²SCAN", "before_relaxation": {"source": "a calculated one from the Alexandria database", "space_group": "P2/m", "cell": {"a": 6.997, "b": 3.979, "c": 7.271, "beta": 109.3}, "sites": [["Y", "2m", 0.2292, 0, 0.7973], ["Y", "2n", 0.2161, 0.5, 0.2061], ["C", "1a", 0, 0, 0], ["Te", "1f", 0, 0.5, 0.5], ["Se", "1e", 0.5, 0.5, 0], ["Se", "1g", 0.5, 0, 0.5]]}}, "values": {"formation_energy_eV_per_atom": -1.536, "energy_above_hull_meV_per_atom": 90, "cohesive_energy_eV_per_atom": 5.46, "band_gap_eV": 0.0, "states_at_fermi_level_per_eV_per_atom": 0.33, "unenhanced_sommerfeld_coefficient_mJ_per_K2_per_mol_of_atoms": 0.77, "density_g_per_cm3": 5.72, "volume_Å3_per_atom": 23.7, "magnetic_order": "none", "formation_energy_with_spin_orbit_eV_per_atom": -1.533, "band_gap_with_spin_orbit_eV": 0.0, "states_at_fermi_level_with_spin_orbit_per_eV_per_atom": 0.33, "dimensions_of_bonding": 3, "is_polar": false, "nearest_neighbours_Å": {"Y–C": 2.51, "Y–Se": 2.8, "Y–Te": 2.98}, "neighbours": {"Y1": "1 C at 2.51 Å, 3 Se (2 at 2.80 and 1 at 3.29 Å), 2 Te at 2.98 Å and 4 Y (2 at 3.60 and 2 at 3.69 Å) [YCSe₃Te₂ octahedron, uneven bonds, angles 79 to 98°]", "Y2": "2 C at 2.64 Å, 3 Se (1 at 2.85 and 2 at 3.10 Å), 1 Te at 2.99 Å and 5 Y (1 at 3.47, 2 at 3.60 and 2 at 3.69 Å) [YC₂Se₃Te octahedron, angles 80 to 98°]", "C": "6 Y (2 at 2.51 and 4 at 2.64 Å)", "Te": "6 Y (4 at 2.98 and 2 at 2.99 Å)", "Se1": "6 Y (4 at 2.80 and 2 at 2.85 Å)", "Se2": "6 Y (4 at 3.10 and 2 at 3.29 Å)"}, "lowest_mixture_of_other_formulas": [{"formula": "Y3CSe2", "space_group": "Fddd", "share_of_atoms": 0.75, "formation_energy_eV_per_atom": -1.649, "structure_is_by_analogy": true}, {"formula": "YTe", "space_group": "P6_3/mmc", "share_of_atoms": 0.25, "formation_energy_eV_per_atom": -1.555, "structure_is_by_analogy": true}], "energy_above_that_mixture_meV_per_atom": 90}, "notes_on_the_results": {"notes": ["Through its 1 C, 2 Te and 3 Se, Y1 shares edges with 12 Y, and corners with 6 Y (Y–C/Se/Te–Y 180°). Through its 2 C, 1 Te and 3 Se, Y2 shares edges with 12 Y, and corners with 6 Y (Y–C/Se/Te–Y 180°).", "The formation energy is relative to hcp Y (ferromagnetic in r²SCAN, unlike the real metal; the moments lower that metal by about 40 meV per Y atom), graphite, trigonal Te and trigonal Se.", "The YTe in the mixture lies 36 meV per atom below a measured form, which is in space group Fm-3m (COD 9008769).", "No lower state came from starting with parallel spins."]}, "run_times": {"relaxation_and_ground_state": ["The learned potential PET-MAD, first guess at the structure, which DFT may not use (8 atoms): 17 s on 4 vCPUs (AMD EPYC).", "r²SCAN single point, 4 runs (8 atoms): from 14 s (168 k-points, light settings) to 28 s (168 k-points, spin-polarised, light settings) on 4 vCPUs (AMD EPYC), summing to 81 s.", "r²SCAN single point (8 atoms, 480 k-points): 10 s on 16 vCPUs (AMD EPYC).", "r²SCAN relaxation (8 atoms, 200 k-points, 5 steps): 12 s on 16 vCPUs (AMD EPYC).", "r²SCAN single point with band energies (8 atoms, 240 k-points, bands at 324 k-points): 15 s on 16 vCPUs (AMD EPYC).", "r²SCAN single point with density of states (8 atoms, 96 k-points, 768-point k-mesh for the density of states): 11 s on 16 vCPUs (AMD EPYC).", "r²SCAN+SOC single point with density of states (8 atoms, 96 k-points, 768-point k-mesh for the density of states): 28 s on 16 vCPUs (AMD EPYC).", "Together these used 27 vCPU-minutes."]}}